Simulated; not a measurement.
{"formula": "Ba2SrUO6", "space_group": "P2_1/c", "property": "lattice thermal conductivity", "of": {"temperature_K": 600}, "method": {"name": "the phonons' Boltzmann equation with three-phonon, four-phonon and isotope scattering, and wave-like tunnelling between branches, on forces from r²SCAN", "program": "The DFT code, phono3py 4.13 and FourPhonon 1.3, with our own scripts for the force constants", "known_error": "In our tests near 300 K, some in PBEsol, crystals that were too anharmonic for this method or had imaginary modes came out at 0.3 to 4 times the measured value."}, "notes": ["The crystal is taken as perfectly ordered, and any mixing of its elements on one kind of site, as in a solid solution, would usually lower the conductivity, and greatly if their masses differ widely.", "Wavevectors q are in the reciprocal axes of the conventional cell.", "The vibrations are calculated without spin–orbit coupling, which can shift them with such heavy atoms.", "The remaining notes are on the crystal's structure and ground state.", "Where empty 5f levels set the gap, that in r²SCAN can be far narrower than a hybrid functional's, and we haven't tested it against measurement.", "With spin–orbit coupling a gap in r²SCAN is usually too narrow, so it needn't be nearer the real one than the gap without."], "caution": "Some of these results are doubtful; see the notes after them.", "structure": {"cell": {"a": 6.254, "b": 6.301, "c": 10.81, "beta": 125.09}, "sites": [["Ba", "4e", 0.2578, 0.0336, 0.7491], ["Sr", "2a", 0, 0, 0], ["U", "2d", 0.5, 0, 0.5], ["O", "4e", 0.1845, 0.0302, 0.2732], ["O", "4e", 0.2782, 0.6914, 0.043], ["O", "4e", 0.3634, 0.2343, 0.0524]], "relaxed_in": "r²SCAN", "starting_structure": "a calculated one from the Materials Project"}, "values": {"conductivity_W_per_m_K": null}, "ground_state": {"method": "r²SCAN", "program": "dft", "energy_above_hull_meV_per_atom": 0, "magnetic_order": "none"}, "notes_on_the_results": {"notes": ["The conductivity isn't settled, since at 600 K the calculated widths of its phonons are on average 10.1% of their frequencies, and we trust this perturbation theory only up to 8%. The fitted force constants give no imaginary phonon.", "The solution itself came to 1.09 W/(m K), as a mean over directions. That and the figures below may be far off, and count as no values. In our tests, crystals that were too anharmonic mostly came out at 0.4 to 0.9 times their measured conductivities, but CuI at 4 times. The force constants were fitted to the forces in 70 randomly displaced supercells, with Born charges found by perturbation theory with r²SCAN.", "By direction, the solution came to 1.16 W/(m K) along a, 1.02 along b and 1.12 along c, and its principal values are 1.02, 1.08 and 1.17. The lowest lies along b.", "The heat capacity is 2.28 MJ/(m³ K). In displacements as large as classical thermal motion's, the cubic forces are 21% of the harmonic ones. The strongest bonds set that figure, which says little of a loosely held atom. Over all the modes, most of which carry little heat, the phonons' widths are on average 10.1% of their frequencies. Four-phonon collisions make 25% of the scattering of those that carry the heat.", "Half of the heat is carried by phonons below 41 cm⁻¹, and nine tenths below 447, in a spectrum that reaches 711 and whose widest gap runs from 637 to 703. Half is carried by free paths of over 8.4 nm, in modes that hold 0.50% of the heat capacity. Half is carried by phonons that are faster than 2.3 km/s, and half by those that live longer than 3.3 ps. These medians follow whichever modes still carry the heat, so more scattering can raise them.", "By frequency, in steps of 100 cm⁻¹ from zero, the shares of the heat are 76, 7, 2, 3, 5 and 3%, with 3% above 600. By branch, counted from the lowest at each wavevector, the first 6 carry 23, 23, 24, 2, 1 and 1%, and the other 54 together 28%.", "These are the 8 modes with the largest shares of the heat on this mesh of 405 wavevectors, each with its number of equivalent wavevectors, its frequency, speed and lifetime, and their joint share: branch 3 at q = (1/9, 0, −1/5), ×2, 33 cm⁻¹, 4.7 km/s, 12 ps, 4.5%; branch 3 at q = (0, 0, 1/5), ×2, 35 cm⁻¹, 4.5 km/s, 8.9 ps, 3.3%; branch 3 at q = (1/9, 1/9, −1/5), ×4, 41 cm⁻¹, 4.3 km/s, 5.6 ps, 3.0%; branch 1 at q = (0, 1/9, 0), ×2, 14 cm⁻¹, 2.3 km/s, 34 ps, 2.8%; branch 3 at q = (0, 1/9, 0), ×2, 27 cm⁻¹, 4.3 km/s, 8.7 ps, 2.5%; branch 3 at q = (1/9, 0, 0), ×2, 33 cm⁻¹, 4.4 km/s, 6.2 ps, 2.2%; branch 2 at q = (1/9, 1/9, 0), ×4, 22 cm⁻¹, 2.2 km/s, 14 ps, 2.1%; branch 2 at q = (0, 1/9, 0), ×2, 16 cm⁻¹, 2.7 km/s, 18 ps, 2.0%. The modes nearest Γ also stand for the longer waves that the mesh misses, so their shares, and those of the lowest frequencies, depend on the mesh. The four-phonon rates are sampled at random, so the lifetime and share of a mode that is scattered mostly that way can be far off.", "It would be 22% higher without four-phonon scattering, the same with one isotope of each element, and the same by relaxation times, which treat every collision as resisting the flow. Tunnelling between modes gives 43% of it, or 0.47 W/(m K), which is left out of the shares of the heat above. Our own correction for the longest sound waves, which phono3py's mesh samples poorly, gives 9% of the conductivity. In grains of 100 nm, whose walls scatter every phonon, it is 1.00 W/(m K), or 92% as much. That includes 0.47 W/(m K) of tunnelling, which was calculated again with the walls' scattering added to the modes' widths. Of the heat in those grains, tunnelling aside, half is carried below 44 cm⁻¹ and nine tenths below 459, and the lowest three branches carry 64%. With tunnelling, the conductivity within such a grain is 1.07 W/(m K) along a, 0.93 along b and 1.02 along c. Tunnelling isn't calculated again for the mean values without four-phonon scattering and with one isotope of each element, but is held at 0.47 W/(m K).", "By the fitted force constants, the lowest optical mode at Γ is 64 cm⁻¹, with 53% of its kinetic energy on Ba, 34% on U and 12% on O; and the lowest mode of the waves that double the cell, at q = (0, 0, 1/2), is 43 cm⁻¹, with 44% of its kinetic energy on Ba, 28% on U, 17% on O and 12% on Sr. A mode can be low because its atoms are heavy, so these shares needn't show which atom is held most loosely.", "At 600 K its phonons are strongly damped. Heat then also shifts their frequencies, which is left out, and can change the value by a third or more.", "A separate calculation of its harmonic spectrum, by frozen waves, found no imaginary mode at its own wavevectors."]}, "run_times": {"this_property": ["Drawing of randomly displaced supercells: 2 s on 4 vCPUs (AMD EPYC).", "r²SCAN single point, 56 runs: from 10 s (80 atoms, 4 k-points) to 36 s (100 atoms, 6 k-points) on 16 vCPUs (AMD EPYC), summing to 17 min.", "r²SCAN single point, 18 runs: from 24 s (60 atoms, 4 k-points) to 36 s (80 atoms, 2 k-points) on 4 vCPUs (AMD EPYC), summing to 9.4 min.", "r²SCAN DFPT permittivity and Born charges with their ground state (20 atoms, 48 k-points, 128-point k-mesh for the field's response in a reduced basis): 3.8 min on 16 vCPUs (AMD EPYC).", "phono3py and FourPhonon, phonon Boltzmann transport with three-phonon scattering and randomly sampled four-phonon processes, after a fit of force constants to given forces (20 atoms, 405 three-phonon q-points): 6.0 min on 16 vCPUs (AMD EPYC).", "Together these used 7.9 vCPU-hours."]}}